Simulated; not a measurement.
{"material": "Ta₂Ni on AlGaN₂(0001)", "family": "contacts to nitride semiconductors", "design": {"semiconductor": "AlGaN2", "face": "(0001)", "contact": "Ta2Ni"}, "name": "Ta₂Ni on AlGaN₂(0001)", "semiconductor": "AlGaN2", "semiconductor_face": "(0001)", "contact": "Ta2Ni", "contact_structure": "relaxed from COD 1524530", "contact_space_group": "I4/mcm", "spin": "none, so any magnetic order is left out", "terminating_element": null, "segregated_element": null, "method": "Periodic cells of alternating semiconductor and contact, each with two interfaces and its own orientation of the contact, which takes the strain. The learned potential PET-MAD chose each cell's endings and arrangement. Our DFT code then relaxed all but the semiconductor's middle in r²SCAN (PAW, 480 eV). A barrier joins r²SCAN's Fermi level to the bulk's HSE06 band edges through the electrostatic potential in that middle, with spin–orbit coupling in the valence edge. It is the named face's, and the interface energy is the mean of that face's and the opposite one's. The interface energy is against the bulk semiconductor and the strained contact, whose strain energy is the learned potential's, at the chemical potentials given, which are in the middle of any range that is left free, and against the pure element for any added atoms. That with no reservoir has each cell at the potentials that favour it least, of those that the two crystals allow with the difference between the two mixed elements held as given. A relaxation has settled once its forces are under 0.12 eV/Å and the next step promises under 0.03 eV, or once they are under 0.35 eV/Å and two steps have gained under 0.03 eV.", "check_against_measurements": {"summary": "This method failed its comparison with measurements on such contacts. Against published electron barriers of 13 contacts on GaN and AlN, it was 1.16 eV off (root mean square), though studies of n-type and p-type layers differ by more than that among themselves. Within one study, the difference between two contacts was 1.00 eV off, which is worse than the 0.42 eV of predicting none. AlGaN₂, BN, most compounds and interface energies are unchecked. That comparison came before the search was made to favour stoichiometric faces, and a rerun of most of its cases was still worse than predicting none. The calculated gaps of GaN and AlN are 3.15 and 5.61 eV, against a measured 3.43 (Liu et al., MRS Proceedings) and 6.02 (Physical Review B 82, 075208, 2010). So these values are this method's, and aren't known to be a real contact's.", "properties": {}}, "notes": ["with one cell, the barrier is that of the arrangement found, and another search could give a different one", "across this face the ordered alloy is a stack of pure planes, and each face is tried with only three of its four endings, so which parent compound's layer the contact meets, and a surplus of up to a plane, needn't be a preference", "on this polar face the barrier is rough, as the potential's slope in the semiconductor's middle is followed in a straight line to the face", "every interface is clean and at 0 K; the search lets the outer 3 to 4 Å of each crystal mix, which for a reactive metal can take up most or all of the contact, as that may be only 11 Å thick", "the search is short and can miss the lowest arrangement, and the barriers have no image lowering or band bending", "the k-mesh is shifted to leave out the zone's centre, so states at a band's very edge aren't sampled; a negative barrier means that the Fermi level lies in the band, and its size is rough", "VASP supplied the band edges' small steps from the k-mesh to the true extrema, and the spin–orbit shift", "the two mixed elements' chemical potentials differ as the energies of formation of AlN and GaN do, or as nearly as the contact allows", "in choosing the cells, any more or less N than a stoichiometric face has was priced at whichever end of the semiconductor's range of chemical potentials favours it least", "AlGaN₂ is an ordered crystal, which stands for the alloy with equal parts", "the search could add or remove outer atoms, so the element that meets the contact needn't be the one that usually ends this face"], "caution": "Some of these results are doubtful; see the notes after them.", "electron_barrier_eV": 1.22, "hole_barrier_eV": 2.96, "hse06_band_gap_eV": 4.18, "interface_energy_J_per_m2": 1.06, "interface_energy_with_no_reservoir_J_per_m2": 2.04, "values_are": "means over the cells", "cells_without_a_result": 0, "barrier_standard_error_eV": 0.27, "barrier_standard_error_is": "from the 0.27 eV by which such a contact's cells usually scatter", "chemical_potentials_against_the_elements_eV": {"Al": -2.6, "Ga": -0.65, "N": -0.65, "Ta": -0.19, "Ni": -0.38}, "cells": [{"contact_face": "(110)", "contact_strains_percent": [-0.8, -4.9], "area_angstrom2": 60.0, "formula": "Al28Ga28N65Ni18Ta44", "electron_barrier_eV": 1.22, "hole_barrier_eV": 2.96, "interface_energy_J_per_m2": 1.06, "rough_electron_barrier_at_the_opposite_face_eV": 1.46, "depth_of_the_deepest_atom_whose_bonding_differs_from_the_bulks_angstrom": 5.1, "k_mesh": [4, 4, 1], "largest_force_eV_per_angstrom": 0.05, "relaxation_settled": true, "thickest_mixed_layer_angstrom": 1.3, "contact_atoms": 62, "contact_atoms_over_3.6_angstrom_from_the_semiconductors": 35, "structure_from_the_learned_potential": {"lattice_angstrom": [[-1.573, 8.172, 0.0], [-6.291, -5.448, 0.0], [-0.312, 4.28, 37.651]], "species": ["Ta", "Ta", "Ta", "Ni", "Ni", "Ni", "Ni", "Ni", "Ni", "Ta", "Ta", "Ta", "N", "N", "Ta", "Ta", "Ta", "Ta", "Ta", "N", "N", "N", "N", "N", "N", "N", "Ga", "Ga", "Ga", "Ga", "Ga", "Ga", "Ga", "N", "N", "N", "N", "N", "N", "N", "Al", "Al", "Al", "Al", "Al", "Al", "Al", "N", "N", "N", "N", "N", "N", "N", "Ga", "Ga", "Ga", "Ga", "Ga", "Ga", "Ga", "N", "N", "N", "N", "N", "N", "N", "Al", "Al", "Al", "Al", "Al", "Al", "Al", "N", "N", "N", "N", "N", "N", "N", "Ga", "Ga", "Ga", "Ga", "Ga", "Ga", "Ga", "N", "N", "N", "N", "N", "N", "N", "Al", "Al", "Al", "Al", "Al", "Al", "Al", "N", "N", "N", "N", "N", "N", "N", "Ga", "Ga", "Ga", "Ga", "Ga", "Ga", "Ga", "Al", "Al", "N", "N", "N", "N", "Al", "N", "Al", "Al", "N", "Al", "N", "Al", "N", "Ta", "N", "N", "N", "Ta", "N", "Ta", "N", "N", "Ta", "Ta", "Ta", "Ta", "Ta", "Ta", "Ta", "Ta", "Ta", "Ni", "Ni", "Ni", "Ni", "Ni", "Ni", "Ta", "Ta", "Ta", "Ta", "Ta", "Ta", "Ta", "Ta", "Ta", "Ta", "Ta", "Ta", "Ni", "Ni", "Ni", "Ni", "Ni", "Ni", "Ta", "Ta", "Ta", "Ta", "Ta", "Ta", "Ta", "Ta", "Ta"], "cartesian_positions_angstrom": [[-2.919, 5.432, -15.738], [-6.065, -3.613, -15.56], [-4.502, 0.997, -15.516], [-2.903, -1.023, -14.813], [-5.338, -1.249, -14.747], [-2.09, 7.533, -14.664], [-3.734, 3.381, -14.64], [-6.08, 2.708, -14.568], [-1.412, 3.861, -14.552], [-2.076, 1.4, -14.075], [-4.02, -3.092, -13.597], [-6.449, 0.389, -13.067], [-1.573, -0.412, -12.939], [-5.197, -1.371, -12.886], [-2.989, 5.663, -12.777], [-4.518, 2.409, -12.553], [-6.05, -5.124, -12.43], [-3.595, -0.274, -12.4], [-6.789, -2.448, -12.281], [-3.148, 5.474, -10.675], [-6.304, -0.004, -10.654], [-4.662, 2.721, -10.541], [-1.503, 2.746, -10.492], [-4.81, -2.757, -10.521], [-3.172, -0.035, -10.445], [-6.275, -5.441, -10.421], [-4.75, 4.577, -9.966], [-6.252, 1.76, -9.881], [-1.584, 4.598, -9.887], [-3.079, 1.825, -9.853], [-1.565, -0.936, -9.84], [-4.813, -0.957, -9.818], [-6.266, -3.653, -9.692], [-4.717, 4.548, -7.97], [-1.579, 4.554, -7.931], [-6.28, 1.808, -7.928], [-3.13, 1.82, -7.918], [-1.573, -0.919, -7.905], [-4.736, -0.911, -7.893], [-6.294, -3.64, -7.806], [-4.714, 2.734, -7.345], [-3.148, 0.001, -7.322], [-3.158, 5.44, -7.322], [-4.699, -2.727, -7.296], [-1.567, 8.147, -7.294], [-6.299, 0.004, -7.302], [-1.58, 2.741, -7.293], [-4.71, -2.724, -5.423], [-6.295, 0.001, -5.429], [-3.147, 0.003, -5.442], [-4.719, 2.728, -5.456], [-0.0, -0.01, -5.422], [-1.579, 2.733, -5.422], [-3.15, 5.445, -5.442], [-6.292, -3.632, -4.756], [-1.577, 4.546, -4.747], [-4.717, -0.906, -4.752], [-6.285, 1.818, -4.752], [-1.578, -0.911, -4.754], [-3.151, 1.819, -4.756], [-4.716, 4.536, -4.75], [-6.291, -3.632, -2.798], [-1.573, 4.54, -2.798], [-4.718, -0.908, -2.798], [-6.291, 1.816, -2.798], [-1.573, -0.908, -2.798], [-3.145, 1.816, -2.798], [-4.718, 4.54, -2.798], [-4.718, -2.724, -2.226], [-6.291, 0.0, -2.226], [-3.145, 0.0, -2.226], [-4.718, 2.724, -2.226], [0.0, 0.0, -2.226], [-1.573, 2.724, -2.226], [-3.145, 5.448, -2.226], [-4.718, -2.724, -0.334], [-6.291, 0.0, -0.334], [-3.145, 0.0, -0.334], [-4.718, 2.724, -0.334], [0.0, 0.0, -0.334], [-1.573, 2.724, -0.334], [-3.145, 5.448, -0.334], [-6.291, -3.632, 0.334], [-1.573, 4.54, 0.334], [-4.718, -0.908, 0.334], [-6.291, 1.816, 0.334], [-1.573, -0.908, 0.334], [-3.145, 1.816, 0.334], [-4.718, 4.54, 0.334], [-6.291, -3.632, 2.3], [-1.573, 4.54, 2.3], [-4.718, -0.908, 2.3], [-6.291, 1.816, 2.3], [-1.573, -0.908, 2.3], [-3.145, 1.816, 2.3], [-4.718, 4.54, 2.3], [-4.718, -2.724, 2.872], [-6.291, 0.0, 2.872], [-3.145, 0.0, 2.872], [-4.718, 2.724, 2.872], [0.0, 0.0, 2.872], [-1.573, 2.724, 2.872], [-3.145, 5.448, 2.872], [-4.693, -2.739, 4.815], [-6.268, 0.011, 4.819], [-3.158, 0.003, 4.766], [-4.741, 2.75, 4.786], [-0.01, -0.028, 4.809], [-1.533, 2.744, 4.724], [-3.187, 5.449, 4.791], [-6.282, -3.64, 5.359], [-1.595, 4.56, 5.321], [-4.684, -0.925, 5.441], [-6.274, 1.832, 5.415], [-1.618, -0.908, 5.447], [-3.17, 1.821, 5.478], [-4.715, 4.525, 5.52], [-1.868, 2.586, 7.373], [-6.332, -0.105, 7.746], [-1.624, 4.463, 7.313], [-1.618, -0.952, 7.412], [-4.733, -0.965, 7.458], [-6.416, -3.665, 7.383], [-0.078, -0.026, 7.905], [-6.262, 1.791, 7.567], [-3.055, 5.44, 8.079], [-4.919, -2.759, 8.111], [-4.736, 4.519, 7.694], [-3.163, -0.201, 8.306], [-2.953, 1.756, 8.706], [-4.67, 2.685, 8.325], [-0.265, -0.004, 9.813], [-1.268, 1.801, 10.07], [-3.233, -1.064, 9.941], [-2.627, 5.441, 9.946], [-5.441, -3.005, 10.026], [-6.652, 1.192, 10.134], [-5.276, 2.91, 10.099], [-4.866, 5.096, 10.386], [-6.253, -0.408, 11.24], [-2.48, 0.95, 11.398], [-1.452, -0.983, 11.287], [-6.851, 3.369, 11.545], [-4.106, -0.275, 11.691], [-2.136, 4.442, 11.67], [-4.049, 2.423, 11.66], [-5.881, -2.264, 11.964], [-1.613, 1.592, 13.134], [-6.441, 0.722, 13.097], [-4.783, 5.214, 13.105], [-2.48, -0.692, 13.904], [-5.58, 2.927, 13.878], [-7.195, -1.567, 14.034], [-7.979, 2.492, 13.873], [-3.216, 3.422, 13.934], [-4.832, -1.146, 14.015], [-2.473, 5.7, 14.796], [-4.03, 1.138, 14.789], [-5.573, -3.445, 14.818], [-6.65, 2.012, 16.18], [-1.937, 2.903, 16.217], [-3.495, -1.63, 16.206], [-1.424, 0.27, 16.188], [-4.561, 3.898, 16.184], [-6.141, -0.624, 16.207], [-5.594, -3.407, 17.604], [-2.464, 5.681, 17.612], [-4.045, 1.134, 17.6], [-7.962, 2.493, 18.443], [-3.256, 3.412, 18.451], [-4.819, -1.134, 18.452], [-5.606, 2.953, 18.447], [-7.174, -1.584, 18.448], [-2.467, -0.683, 18.455], [-6.395, 0.68, 19.293], [-1.679, 1.587, 19.226], [-4.82, 5.23, 19.315], [-4.308, 2.456, 20.692], [-5.852, -2.074, 20.72], [-2.713, 7.008, 20.707], [-6.919, 3.438, 20.695], [-2.196, 4.371, 20.684], [-3.802, -0.201, 20.739]]}, "structure_relaxed_in_r2scan": {"lattice_angstrom": [[-1.573, 8.172, 0.0], [-6.291, -5.448, 0.0], [-0.338, 4.283, 37.74]], "species": ["Ta", "Ta", "Ta", "Ni", "Ni", "Ni", "Ni", "Ni", "Ni", "Ta", "Ta", "Ta", "N", "N", "Ta", "Ta", "Ta", "Ta", "Ta", "N", "N", "N", "N", "N", "N", "N", "Ga", "Ga", "Ga", "Ga", "Ga", "Ga", "Ga", "N", "N", "N", "N", "N", "N", "N", "Al", "Al", "Al", "Al", "Al", "Al", "Al", "N", "N", "N", "N", "N", "N", "N", "Ga", "Ga", "Ga", "Ga", "Ga", "Ga", "Ga", "N", "N", "N", "N", "N", "N", "N", "Al", "Al", "Al", "Al", "Al", "Al", "Al", "N", "N", "N", "N", "N", "N", "N", "Ga", "Ga", "Ga", "Ga", "Ga", "Ga", "Ga", "N", "N", "N", "N", "N", "N", "N", "Al", "Al", "Al", "Al", "Al", "Al", "Al", "N", "N", "N", "N", "N", "N", "N", "Ga", "Ga", "Ga", "Ga", "Ga", "Ga", "Ga", "Al", "Al", "N", "N", "N", "N", "Al", "N", "Al", "Al", "N", "Al", "N", "Al", "N", "Ta", "N", "N", "N", "Ta", "N", "Ta", "N", "N", "Ta", "Ta", "Ta", "Ta", "Ta", "Ta", "Ta", "Ta", "Ta", "Ni", "Ni", "Ni", "Ni", "Ni", "Ni", "Ta", "Ta", "Ta", "Ta", "Ta", "Ta", "Ta", "Ta", "Ta", "Ta", "Ta", "Ta", "Ni", "Ni", "Ni", "Ni", "Ni", "Ni", "Ta", "Ta", "Ta", "Ta", "Ta", "Ta", "Ta", "Ta", "Ta"], "cartesian_positions_angstrom": [[-2.961, 5.436, -15.732], [-6.11, -3.586, -15.553], [-4.513, 0.996, -15.498], [-2.93, -0.967, -14.861], [-5.356, -1.24, -14.756], [-2.127, 7.565, -14.697], [-3.747, 3.364, -14.66], [-6.125, 2.714, -14.656], [-1.421, 3.864, -14.545], [-2.086, 1.455, -14.077], [-3.986, -3.083, -13.723], [-6.472, 0.417, -13.112], [-1.557, -0.356, -12.916], [-5.134, -1.382, -12.863], [-3.008, 5.713, -12.82], [-4.584, 2.417, -12.548], [-6.018, -5.137, -12.457], [-3.584, -0.233, -12.423], [-6.672, -2.461, -12.257], [-3.146, 5.463, -10.673], [-6.304, -0.007, -10.609], [-4.656, 2.726, -10.527], [-1.482, 2.74, -10.481], [-4.826, -2.733, -10.448], [-3.169, -0.04, -10.433], [-6.269, -5.44, -10.429], [-4.756, 4.59, -9.983], [-6.252, 1.763, -9.896], [-1.584, 4.588, -9.897], [-3.066, 1.822, -9.882], [-1.558, -0.941, -9.859], [-4.807, -0.94, -9.804], [-6.269, -3.666, -9.68], [-4.716, 4.549, -7.946], [-1.58, 4.552, -7.91], [-6.281, 1.811, -7.906], [-3.13, 1.822, -7.912], [-1.571, -0.921, -7.898], [-4.732, -0.902, -7.855], [-6.3, -3.646, -7.776], [-4.713, 2.735, -7.354], [-3.144, 0.005, -7.328], [-3.158, 5.439, -7.327], [-4.7, -2.726, -7.306], [-1.567, 8.144, -7.295], [-6.3, 0.007, -7.307], [-1.583, 2.74, -7.298], [-4.71, -2.725, -5.413], [-6.295, 0.0, -5.416], [-3.142, 0.004, -5.429], [-4.717, 2.726, -5.445], [0.0, -0.012, -5.407], [-1.578, 2.733, -5.41], [-3.15, 5.446, -5.429], [-6.291, -3.633, -4.766], [-1.577, 4.546, -4.755], [-4.716, -0.907, -4.764], [-6.284, 1.816, -4.759], [-1.577, -0.912, -4.759], [-3.15, 1.819, -4.763], [-4.716, 4.534, -4.76], [-6.291, -3.632, -2.798], [-1.573, 4.54, -2.798], [-4.718, -0.908, -2.798], [-6.291, 1.816, -2.798], [-1.573, -0.908, -2.798], [-3.145, 1.816, -2.798], [-4.718, 4.54, -2.798], [-4.718, -2.724, -2.226], [-6.291, 0.0, -2.226], [-3.145, 0.0, -2.226], [-4.718, 2.724, -2.226], [0.0, 0.0, -2.226], [-1.573, 2.724, -2.226], [-3.145, 5.448, -2.226], [-4.718, -2.724, -0.334], [-6.291, 0.0, -0.334], [-3.145, 0.0, -0.334], [-4.718, 2.724, -0.334], [0.0, 0.0, -0.334], [-1.573, 2.724, -0.334], [-3.145, 5.448, -0.334], [-6.291, -3.632, 0.334], [-1.573, 4.54, 0.334], [-4.718, -0.908, 0.334], [-6.291, 1.816, 0.334], [-1.573, -0.908, 0.334], [-3.145, 1.816, 0.334], [-4.718, 4.54, 0.334], [-6.291, -3.632, 2.3], [-1.573, 4.54, 2.3], [-4.718, -0.908, 2.3], [-6.291, 1.816, 2.3], [-1.573, -0.908, 2.3], [-3.145, 1.816, 2.3], [-4.718, 4.54, 2.3], [-4.718, -2.724, 2.872], [-6.291, 0.0, 2.872], [-3.145, 0.0, 2.872], [-4.718, 2.724, 2.872], [0.0, 0.0, 2.872], [-1.573, 2.724, 2.872], [-3.145, 5.448, 2.872], [-4.684, -2.735, 4.797], [-6.268, 0.016, 4.791], [-3.161, 0.003, 4.754], [-4.745, 2.748, 4.763], [-0.01, -0.03, 4.789], [-1.516, 2.752, 4.704], [-3.178, 5.445, 4.781], [-6.274, -3.642, 5.36], [-1.58, 4.561, 5.353], [-4.694, -0.919, 5.457], [-6.272, 1.828, 5.453], [-1.62, -0.909, 5.455], [-3.166, 1.832, 5.466], [-4.712, 4.518, 5.54], [-1.876, 2.572, 7.37], [-6.329, -0.11, 7.876], [-1.618, 4.456, 7.322], [-1.618, -0.959, 7.411], [-4.734, -0.964, 7.44], [-6.408, -3.668, 7.349], [-0.082, -0.022, 7.912], [-6.276, 1.798, 7.513], [-3.064, 5.428, 8.088], [-4.922, -2.761, 8.104], [-4.743, 4.504, 7.641], [-3.165, -0.215, 8.311], [-2.916, 1.753, 8.734], [-4.687, 2.678, 8.317], [-0.319, 0.006, 9.817], [-1.336, 1.777, 10.112], [-3.247, -1.086, 9.947], [-2.7, 5.42, 9.966], [-5.483, -3.018, 10.037], [-6.659, 1.232, 10.188], [-5.297, 2.932, 10.096], [-4.937, 5.104, 10.426], [-6.294, -0.425, 11.242], [-2.6, 0.992, 11.42], [-1.477, -0.974, 11.312], [-6.908, 3.389, 11.573], [-4.138, -0.314, 11.684], [-2.19, 4.528, 11.742], [-4.183, 2.442, 11.764], [-5.966, -2.263, 12.014], [-1.682, 1.578, 13.179], [-6.42, 0.753, 13.11], [-4.851, 5.229, 13.155], [-2.528, -0.693, 13.948], [-5.632, 2.968, 13.964], [-7.246, -1.557, 14.079], [-8.026, 2.505, 13.899], [-3.251, 3.45, 13.956], [-4.883, -1.133, 14.052], [-2.477, 5.727, 14.835], [-4.065, 1.147, 14.813], [-5.645, -3.429, 14.884], [-6.689, 2.026, 16.21], [-1.977, 2.89, 16.268], [-3.569, -1.638, 16.255], [-1.471, 0.257, 16.24], [-4.568, 3.916, 16.22], [-6.179, -0.603, 16.268], [-5.637, -3.401, 17.699], [-2.515, 5.684, 17.679], [-4.09, 1.132, 17.648], [-8.006, 2.487, 18.495], [-3.301, 3.418, 18.514], [-4.868, -1.125, 18.531], [-5.645, 2.96, 18.492], [-7.223, -1.574, 18.508], [-2.519, -0.696, 18.514], [-6.429, 0.7, 19.36], [-1.747, 1.578, 19.273], [-4.856, 5.224, 19.387], [-4.36, 2.462, 20.762], [-5.914, -2.092, 20.794], [-2.772, 7.027, 20.781], [-6.949, 3.446, 20.769], [-2.215, 4.38, 20.741], [-3.855, -0.193, 20.817]]}}], "notes_on_the_results": {"notes": ["in cell 1 one or more of the contact's atoms have at least four N neighbours, as in their nitride, which the mixed layer's thickness can miss; the barrier is that of this reacted interface", "in cell 1 the two interfaces together hold much more N than the semiconductor's formula gives, as the search could add and remove atoms; a real contact with less N to draw on could have another barrier", "the search could add or remove atoms at the chemical potentials given, as if from a reservoir, and the interface energy includes what that gained; had the two crystals been their only source, with pure elements left over or the alloy's proportions shifted, the same cells would give 2.04 J/m², or less if those elements reacted in turn"]}, "run_times": ["structure search with the learned potential PET-MAD (183 atoms): 1,017 s on 16 vCPUs (AMD EPYC).", "r²SCAN relaxation in our DFT code (183 atoms): 501 s on 16 vCPUs (AMD EPYC).", "r²SCAN single point in our DFT code (183 atoms): 1,986 s on 16 vCPUs (AMD EPYC)."]}